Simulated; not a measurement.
{"formula": "BaPt2BiSb", "space_group": "P2_1/m", "property": "orbital make-up of the electronic states", "method": {"name": "r²SCAN+rVV10, with Löwdin's projections of the states", "program": "our DFT code", "known_error": "In our tests on 61 crystals, our DFT code and VASP agreed within 0.05 eV on a centre and 1 point on a share nine times in ten, but another choice of orbitals often changes a share by 10 to 60% of itself, and typically moves a centre by 0.1 eV, or by 0.3 for an early metal's d and 0.7 for a metal's p."}, "notes": ["Our DFT code projects the states on free atoms' orbitals, made orthogonal by Löwdin's method, and our own script averages over energy, so counts and shares are approximate.", "A shell's centre is the mean energy of the middle 80% of its filled states, over all its element's atoms, and its marks are the means around their 10% and 90% points. Its count includes its share of the bonds, so a formally empty shell has one too.", "Energies are from the Fermi level, and states are counted down to −12 eV, or −17 for Ba 5p, Bi 6s, Bi 6p, Sb 5s and Sb 5p. A shell may have gaps between its marks, so its centre is a mean and needn't be a level. Weight in a distant band can pull a mark far out, and the centre too.", "Densities of states are of both spins, and are converged to about 5%, except beside narrow peaks and in dips. Those at the Fermi level are averaged over about 0.1 eV, so beside a steep edge they take in its tail.", "The rest of the states lies in shells that aren't named, such as most elements' outer s, or in no orbital, as between the atoms. Most metals' empty p shells aren't projected on, so their neighbours' counts and shares take in part of that weight.", "The empty d shell of Ba is projected on for the shares, and not for the counts.", "The d shell of Ba is wide enough to take in part of the neighbours' states, so its weight at the Fermi level can be too high.", "These states are calculated without spin–orbit coupling, which would split Ba 5p, Bi 6p, Pt 5d and Sb 5p."], "values": {"filled_shells": {"Ba 5p": {"electrons_per_atom": 6.0, "centre_eV": -13.62, "lower_mark_eV": -13.8, "upper_mark_eV": -12.6}, "Pt 5d": {"electrons_per_atom": 9.2, "centre_eV": -3.3, "lower_mark_eV": -4.9, "upper_mark_eV": -1.6}, "Bi 6s": {"electrons_per_atom": 1.8, "centre_eV": -11.34, "lower_mark_eV": -12.4, "upper_mark_eV": -6.0}, "Bi 6p": {"electrons_per_atom": 3.6, "centre_eV": -3.4, "lower_mark_eV": -5.6, "upper_mark_eV": -0.5}, "Sb 5s": {"electrons_per_atom": 1.7, "centre_eV": -9.7, "lower_mark_eV": -11.7, "upper_mark_eV": -2.9}, "Sb 5p": {"electrons_per_atom": 3.6, "centre_eV": -3.7, "lower_mark_eV": -7.0, "upper_mark_eV": -0.8}}, "states_at_the_fermi_level_per_eV_per_atom": 0.53, "mean_states_per_eV_per_atom_in_ranges_from_the_fermi_level": {"−1.5 to 0 eV": 0.51, "−0.3 to 0 eV": 0.56, "0 to 0.3 eV": 0.49, "0 to 1.5 eV": 0.35}, "shares_at_the_fermi_level_percent": {"Pt 5d": 29, "Bi 6p": 24, "Ba 5d": 17, "Sb 5p": 15, "Sb 5s": 3, "Bi 6s": 2, "the rest": 10}, "states_at_the_fermi_level_per_eV_per_atom_of_its_element": {"Ba 5d": 0.47, "Pt 5d": 0.38, "Bi 6s": 0.042, "Bi 6p": 0.64, "Sb 5s": 0.084, "Sb 5p": 0.41}}, "structure": {"cell": {"a": 4.955, "b": 4.802, "c": 10.543, "beta": 92.17}, "sites": [["Ba", "2e", 0.2363, 0.25, 0.2487], ["Pt", "2e", 0.2568, 0.25, 0.6088], ["Pt", "2e", 0.8218, 0.25, 0.0025], ["Bi", "2e", 0.3039, 0.25, 0.8781], ["Sb", "2e", 0.7494, 0.25, 0.5034]], "relaxed_in": "r²SCAN+rVV10", "starting_structure": "a calculated one from the Open Quantum Materials Database"}, "ground_state": {"method": "r²SCAN+rVV10", "program": "our DFT code", "energy_above_hull_meV_per_atom": 21, "magnetic_order": "none"}, "notes_on_the_results": {"notes": ["Within 1.5 eV of the Fermi level the density of states, per eV and atom and averaged over about 0.1 eV, is highest (0.70) at the lower end of that range. Within 1.5 eV of the Fermi level it is lowest (0.21) at +0.85 eV.", "The remaining notes are on the crystal's structure and ground state.", "The crystal lies 21 meV per atom above another structure of this formula, one from OQMD in space group P2_1/m too but with its atoms arranged differently."]}, "run_times": {"this_property": ["Our DFT code, r²SCAN+rVV10 single point with density of states, 2 runs (10 atoms, 224 k-points, 1,274-point k-mesh for the density of states): 44 to 81 s each on 16 vCPUs.", "Of these, the runs added for the analysis of the shells (methods run: r²SCAN+rVV10) used 22 vCPU-minutes.", "Of these, the runs added for the analysis of the Fermi level (methods run: r²SCAN+rVV10) used 12 vCPU-minutes.", "A calculation may also rest on runs that weren't added for it."]}}